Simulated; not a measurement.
{"formula": "Ti2NiPd9", "space_group": "P4/mmm", "property": "orbital make-up of the electronic states", "method": {"name": "r²SCAN, with Löwdin's projections of the states", "program": "our DFT code", "known_error": "In our tests on 61 crystals, our DFT code and VASP agreed within 0.05 eV on a centre and 1 point on a share nine times in ten, but another choice of orbitals often changes a share by 10 to 60% of itself, and typically moves a centre by 0.1 eV, or by 0.3 for an early metal's d and 0.7 for a metal's p."}, "notes": ["Our DFT code projects the states on free atoms' orbitals, made orthogonal by Löwdin's method, and our own script averages over energy, so counts and shares are approximate.", "A shell's centre is the mean energy of the middle 80% of its filled states, over all its element's atoms, and its marks are the means around their 10% and 90% points. Its count includes its share of the bonds, so a formally empty shell has one too.", "Energies are from the Fermi level, and states are counted down to −12 eV, or −17 for Ti 3d. A shell may have gaps between its marks, so its centre is a mean and needn't be a level. Weight in a distant band can pull a mark far out, and the centre too.", "Densities of states are of both spins, and are converged to about 5%, except beside narrow peaks and in dips. Those at the Fermi level are averaged over about 0.1 eV, so beside a steep edge they take in its tail.", "The rest of the states lies in shells that aren't named, such as most elements' outer s, or in no orbital, as between the atoms. Most metals' empty p shells aren't projected on, so their neighbours' counts and shares take in part of that weight.", "The remaining notes are on the crystal's structure and ground state.", "r²SCAN can give a metal moments that are too large, or that the real one lacks, and can choose the wrong order."], "structure": {"cell": {"a": 3.89, "c": 11.581}, "sites": [["Ti", "2g", 0, 0, 0.3263], ["Ni", "1a", 0, 0, 0], ["Pd", "1c", 0.5, 0.5, 0], ["Pd", "2e", 0, 0.5, 0.5], ["Pd", "2h", 0.5, 0.5, 0.3342], ["Pd", "4i", 0, 0.5, 0.1679]], "relaxed_in": "r²SCAN", "starting_structure": "a calculated one from the Alexandria database"}, "values": {"filled_shells": {"Ti 3d": {"electrons_per_atom": 2.6, "centre_eV": -2.57, "lower_mark_eV": -5.0, "upper_mark_eV": -0.5}, "Ni 3d": {"electrons_per_atom": 8.6, "centre_eV": -2.48, "lower_mark_eV": -4.3, "upper_mark_eV": -0.9}, "Pd 4d": {"electrons_per_atom": 9.3, "centre_eV": -3.01, "lower_mark_eV": -4.9, "upper_mark_eV": -1.0}}, "states_at_the_fermi_level_per_eV_per_atom": 0.54, "mean_states_per_eV_per_atom_in_ranges_from_the_fermi_level": {"−1.5 to 0 eV": 1.13, "−0.3 to 0 eV": 0.75, "0 to 0.3 eV": 0.44, "0 to 1.5 eV": 0.86}, "shares_at_the_fermi_level_percent": {"Pd 4d": 59, "Ti 3d": 14, "Ni 3d": 12, "the rest": 14}, "states_at_the_fermi_level_per_eV_per_atom_of_its_element": {"Ti 3d": 0.46, "Ni 3d": 0.77, "Pd 4d": 0.43}}, "ground_state": {"method": "r²SCAN", "program": "our DFT code", "energy_above_hull_meV_per_atom": 29, "magnetic_order": "antiferromagnetic"}, "notes_on_the_results": {"notes": ["Within 1.5 eV of the Fermi level the density of states, per eV and atom and averaged over about 0.1 eV, is highest (1.81) at +1.15 eV. Within 1.5 eV of the Fermi level it is lowest (0.24) at +0.60 eV."]}, "run_times": {"this_property": ["Our DFT code, r²SCAN single point with density of states (24 atoms, 225 k-points, 1,377-point k-mesh for the density of states, spin-polarised): 22 min on 16 vCPUs (AMD EPYC)."]}}